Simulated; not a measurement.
{"formula": "CsCaI2Br", "space_group": "P4/mmm", "property": "relaxed structure and formation energy", "method": {"name": "r²SCAN+rVV10", "program": "our DFT code"}, "notes": ["A learned potential took the relaxation's first steps, and DFT finished it. No distortion of lower symmetry was looked for, except any that an order of spins or orbitals brings, so the crystal may be unstable against one.", "The values with spin–orbit coupling rest on a further run, with no atom moved. All the others leave it out. In our tests on six compounds, our DFT code and VASP differed by 0.01 eV per atom on average in the coupling's effect on the formation energy.", "The hull is built from a list of measured and predicted phases of these elements, in the same method. Most of those were relaxed by a learned potential and then loosely by DFT, which in a few left the potential's cell as it was.", "The formation energy is relative to bcc Cs, fcc Ca, solid I₂ and solid Br₂.", "Our list of phases has no other structure of this formula, so none was compared.", "The gap of a halide in r²SCAN+rVV10 is typically 25 to 35% too narrow, by our tests.", "With spin–orbit coupling a gap in r²SCAN+rVV10 is usually too narrow, so it needn't be nearer the real one than the gap without."], "structure": {"cell": {"a": 6.144, "c": 5.616}, "sites": [["Cs", "1a", 0, 0, 0], ["Ca", "1d", 0.5, 0.5, 0.5], ["I", "2e", 0, 0.5, 0.5], ["Br", "1c", 0.5, 0.5, 0]], "relaxed_in": "r²SCAN+rVV10", "before_relaxation": {"source": "a calculated one, made by putting other elements into a structure from the Materials Project or the Crystallography Open Database and relaxing it with the learned potential PET-OMat", "space_group": "P4/mmm", "cell": {"a": 6.279, "c": 5.735}, "sites": [["Cs", "1a", 0, 0, 0], ["Ca", "1d", 0.5, 0.5, 0.5], ["I", "2e", 0, 0.5, 0.5], ["Br", "1c", 0.5, 0.5, 0]]}}, "values": {"formation_energy_eV_per_atom": -1.969, "energy_above_hull_meV_per_atom": 22, "cohesive_energy_eV_per_atom": 3.44, "band_gap_eV": 4.25, "gap_is_direct": false, "least_direct_gap_eV": 4.54, "density_g_per_cm3": 3.97, "volume_Å3_per_atom": 42.4, "magnetic_order": "none", "formation_energy_with_spin_orbit_eV_per_atom": -1.956, "band_gap_with_spin_orbit_eV": 4.06, "least_direct_gap_with_spin_orbit_eV": 4.22, "dimensions_of_bonding": 3, "is_polar": false, "nearest_neighbours_Å": {"Ca–Br": 2.81, "Ca–I": 3.07, "Cs–I": 4.16}, "neighbours": {"Cs": "8 I at 4.16 Å and 4 Br at 4.34 Å [CsI₈Br₄ cuboctahedron]", "Ca": "2 Br at 2.81 Å and 4 I at 3.07 Å [CaBr₂I₄ octahedron]", "I": "2 Ca at 3.07 Å (180° apart) and 4 Cs at 4.16 Å", "Br": "2 Ca at 2.81 Å (180° apart) and 4 Cs at 4.34 Å"}, "lowest_mixture_of_other_formulas": [{"formula": "CsCaI3", "space_group": "Pnma", "share_of_atoms": 0.667, "formation_energy_eV_per_atom": -1.859, "structure_is_from": "the Materials Project"}, {"formula": "CsCaBr3", "space_group": "Pm-3m", "share_of_atoms": 0.333, "formation_energy_eV_per_atom": -2.254, "structure_is_from": "the Materials Project"}], "energy_above_that_mixture_meV_per_atom": 22}, "measured": ["Measured on CsCaBrI2 (phase not stated): density 3.9 g/cm³ (single crystal, Eu-doped)."], "notes_on_the_results": {"notes": ["Through its 4 I and 2 Br, Ca shares corners with 6 Ca (Ca–Br/I–Ca 180°). That count leaves out Cs.", "No moments survive from a start with parallel spins.", "The band gap is indirect, from A to Γ. The least direct gap lies at Γ."], "on_the_method": {"known_error": "On compounds with a large volume per atom in our tests, it missed measured formation enthalpies by 0.06 eV per atom and volumes by 1.7% on average. Its competing phases and elements may have used any of our builds. Put on one zero, their energies agreed within 0.13 meV per atom in nine of ten, but about one magnetic run in fifty ended in another state."}}, "run_times": {"relaxation_and_ground_state": ["The learned potential PET-MAD, first guess at the structure, which DFT may not use (5 atoms): 13 s on 4 vCPUs (AMD EPYC).", "Our DFT code, r²SCAN+rVV10 single point, 2 runs (5 atoms): 8 s (36 k-points) and 10 s (48 k-points, spin-polarised) on 4 vCPUs (Intel Xeon).", "Our DFT code, r²SCAN+rVV10 relaxation, 2 runs (5 atoms): 11 s (180 k-points, 2 steps) and 12 s (48 k-points, 5 steps) on 4 vCPUs (Intel Xeon).", "Our DFT code, r²SCAN+rVV10 single point with band energies, 2 runs (5 atoms, 48 k-points): 8 s (bands at 6 k-points) and 12 s (bands at 55 k-points) on 4 vCPUs (Intel Xeon).", "Our DFT code, r²SCAN+rVV10+SOC single point with band energies (5 atoms, 36 k-points, bands at 12 k-points): 11 s on 4 vCPUs (Intel Xeon).", "Our DFT code, r²SCAN+rVV10+SOC single point with band energies (5 atoms, 36 k-points, with a search for the band edges over many further k-points): 9 s on 16 vCPUs (Intel Xeon).", "Together these used 8.1 vCPU-minutes."]}}